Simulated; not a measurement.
{"title": "A matched pair for the selective deposition of Ru: Ru(tmm)(CO)₃, with BuSH as the inhibitor, on oxidised Mo and on SiO₂", "precursor": "Ru(tmm)(CO)₃ [tricarbonyl(trimethylenemethane)ruthenium]", "inhibitor": "BuSH [butanethiol]", "co-reactant": "H₂ [hydrogen]", "series": ["Selective deposition: Ru(tmm)(CO)₃ [tricarbonyl(trimethylenemethane)ruthenium], after BuSH [butanethiol], on two surfaces. The first is each member in turn, and the second is amorphous SiO₂ with 4.1 OH per nm²", "Selective deposition: Ru(tmm)(CO)₃ [tricarbonyl(trimethylenemethane)ruthenium], after each inhibitor, on two surfaces. The first is amorphous MoO₃ with 4.1 OH per nm² (a model of molybdenum's native oxide), and the second is amorphous SiO₂ with 4.1 OH per nm²"], "method": "Plane-wave PAW DFT, on periodic slabs. Learned potentials quenched any glass and proposed the poses and paths, and r²SCAN+rVV10 refined the lowest, so it gives the structures, bond lengths and charges. The other functionals' energies are single points on those structures, with hybrids only where the slab has a gap. A lower pose or path may exist, and only a few sorts of first reaction were searched. On a layer those were up to three sorts at what is left of the surface, and one attack on the inhibitor.", "known_errors": "Such calculations failed our test of whether they predict a measured selectivity. A kinetic rule, which we fixed beforehand, turned their energies into a call of growth on one surface, on the other, or with no selectivity. It was right for 22 of 50 published cases (44%), where always saying “no selectivity” is right for 25. Of the 25 selective cases it got 6 and had 3 backwards, and it called 9 of the other 25 selective. Where all the functionals agreed it was right for 19 of 38. On 24 further cases it got 11, as does that same guess. This tests the slabs, the energies and that rule together, and says nothing of any one energy's accuracy. The simpler comparisons of rates that are given here weren't tested themselves, and neither they nor the methods' agreement should be read as a forecast of whether or where a film grows. Each surface is one small, ideal patch, which is taken to stay as it is. A rate is that of the most reactive site that was found, however scarce, so a face with few such sites can seem as reactive as one with many. Steps, grain boundaries, dirt, later reactions, the precursor's decomposition in the gas and the growth of nuclei are left out, so a ratio of first steps' rates isn't a film's selectivity. This method's transition states missed our check against measurements: r²SCAN+rVV10 put 18 of 19, mostly of small molecules on silicon and metals, lower against the gas than experiments do, and was off by 0.38 eV on average (76% of their mean size, or 3.7 decades in a rate at 250 °C), and rev-vdW-DF2 by 0.30 eV (59%). A second check judged r²SCAN+rVV10's mean errors by pass marks that we fixed beforehand. Its measurements are mostly of small molecules, and its desorptions mostly of weakly bound ones, near 200 K. The 55 free-energy barriers to desorption from metals were 22% off, mostly too high, which passes, but is no better than guessing one value for all (rev-vdW-DF2 was 30% off, mostly too low, and misses). Without Au and Ag r²SCAN+rVV10's error is 32%, which would miss. The 31 on bare oxides and graphite were 18% off, which passes (rev-vdW-DF2 was 29% off, and misses). The 20 prefactors of desorption were 1.5 decades off, mostly too high, which only just passes, but is no better than guessing one value for all. The 16 free-energy barriers to a first reaction on metals were 26% off, mostly too low, which misses (rev-vdW-DF2 was 26% off, mostly too low, and misses). The 14 free-energy barriers to a layer's decomposition on metals were 51% off, mostly too high, which misses, and is no better than guessing one value for all (rev-vdW-DF2 was 50% off, and misses). The worst was four times too high, in a perfect layer that left its fragments no free site, and 3 more layers gave no value. The 10 chances that a precursor reacts at a collision were 4.2 decades off, too high in 8, which misses, and is no better than guessing one value for all (rev-vdW-DF2 was 4.0 decades off, too high in 8, and misses). About half of those references are our estimates from the dose that saturates a face, whereas the calculation is for its best site. The 12 chances that H₂ or CH₄ reacts at a collision with a metal were 1.6 decades off, too high in 12, which passes (rev-vdW-DF2 was 1.0 decades off, too high in 10, and passes). The 43 full layers' densities were 27% off, which misses. On metals the outcome was right for 42 of 43 molecules that react on heating, and 18 of 27 that leave whole, which misses. Another 5 of its slowest cases hadn't ended. No rate was checked for a precursor of Mo, Ru or Hf, on a native oxide, or for any precursor on a layer. The SiO₂ slab isn't in its lowest form. The values here count from the slab as it was prepared, unless they say otherwise.", "definitions": "Energies are electronic ones, in eV, with no zero-point term. A binding energy, a top and a reaction energy count from the surface and the molecule apart, and are negative where they lie lower. A reaction's top is its highest saddle, or what stands in for one, and its products may lie higher still. Its barrier is that top above the whole molecule's bound state, as it's given. No barrier was searched between that state and the gas or a path's start, so the desorption barrier is taken as the binding's size. A reaction's values are those of the site where its path was followed, and its product may lie lower at another. A table of the fastest reaction's rates takes each method's own fastest at each temperature. But on a layer each reaction's way in from the gas was followed too, and gives the top where it's the harder step. A layer's loss counts from the intact layer, with any co-reactant apart. It's that of one of the better-held molecules, so a weaker one may go sooner, and the last ones later. A method that has no value for it is given r²SCAN+rVV10's in the fates. Those and the uptakes are a freshly dosed layer's, before any co-reactant. A star marks what is bound to the surface, and ·H a molecule or ligand that has taken up a hydrogen.", "rates": {"about": "Rates are by transition-state theory, from each named method's energies on r²SCAN+rVV10's structures, with a value for each temperature. The spread is the range of the methods' logarithms. rev-vdW-DF2 and optB88-vdW are close kin, so their agreement shows little. Gases are ideal, with their translation, rigid rotation, symmetry number and spin. Calculated vibrations are r²SCAN+rVV10's harmonic ones, of the whole molecule and of the surface's light atoms that it engages. A small imaginary one counts as real, and any under 50 cm⁻¹ is raised to that. Estimated vibrations come from a rule of ours, which turns a gas's rigid motions into soft vibrations and is fitted to calculated ones, so their prefactors are only typical ones. On 919 calculated states, most of them outside that fit, it misses the free energy's thermal part by 12% on average (about 13-fold in a rate at 280 °C), and by far more with bulky ligands, so it's shifted to match a like calculated state where there is one. For a bulky precursor that is bonded or reacting on an insulator's layer, that shift instead comes from fits of ours to how tightly its structure is held, made on about 4,000 calculated states. With each face left out in turn, they miss those states' thermal part by 5% on average (about threefold in a rate at 250 °C). They're less sure in the most crowded states, and at a top that is no saddle. Every site is taken to cover 0.2 nm², to match the calculated one, to ignore its neighbours and to trap each molecule that strikes it while it's empty. Desorption follows from that by detailed balance. “At once” marks a constant over kT/h, about 10¹³ s⁻¹, where this theory fails and no spread is given. A reaction's rate is how fast an unreacted site is converted for good, if that were its only reaction. A product can fall back until its by-product leaves, or until a further step uses it up, which is assumed to take a second. Only the time that a site spends unreacted is counted, so a rate can exceed that step's. A layer's group that leaves as a molecule counts as lost only once it's in the gas. The rate includes the wait for a molecule, so it can't exceed the collisions, and methods that all reach that limit may still differ on the barrier. Tunnelling, other conformers and a weakly bound molecule's free gliding are left out, so the spread isn't the whole error. These are single steps on an ideal face, and not rates of growth.", "celsius": [150, 250, 350], "pressures_Pa": {"inhibitor": 100, "co-reactant": 100}}, "surfaces": {"oxidised Mo": {"is": "amorphous MoO₃ with 4.1 OH per nm² (a model of molybdenum's native oxide)", "note": "This is one patch of 1.5 nm² of one glass, whose sites differ from each other and from other patches'. It has a hollow about 5 Å deep. All of its Mo is Mo(VI), where a real native oxide has lower oxides and the metal beneath it, which can take or give electrons.", "slab's_band_edges_from_the_vacuum_eV": {"r²SCAN+rVV10": {"highest_filled": -8.36, "lowest_empty": -6.07}, "HSE06-D3(BJ)": {"highest_filled": -9.15, "lowest_empty": -5.84}}}, "SiO₂": {"is": "amorphous SiO₂ with 4.1 OH per nm²", "note": "This is one patch of 1.5 nm² of one glass, whose sites differ from each other and from other patches'. It has strained small rings, and hollows about 5 Å deep.", "its_form_here": "These are the values of another form of the surface, 0.02 eV below the prepared one in r²SCAN+rVV10, to which it relaxed once a molecule was taken off.", "slab's_band_edges_from_the_vacuum_eV": {"r²SCAN+rVV10": {"highest_filled": -7.92, "lowest_empty": -1.73}, "HSE06-D3(BJ)": {"highest_filled": -8.86, "lowest_empty": -1.55}}}}, "precursor_on_the_clean_surfaces": {"oxidised Mo": {"cell": "1.46 nm², 105 atoms before the gas, 1×1 k-points and 540 eV", "doubts": ["Some of these results are doubtful; see the notes after them."], "whole_molecule": {"held_by": "1 hydrogen bond between its O and the face's H", "shortest_distances_Å": {"its O to the face's H": 2.04}, "bader_charge_of_the_bound_molecule_e": 0.03, "binding_energy_eV": {"r²SCAN+rVV10": -0.77, "rev-vdW-DF2": -0.65, "optB88-vdW": -0.91, "HSE06-D3(BJ)": -0.72, "spread": "0.26 eV (34%)"}, "vibrations": "calculated", "desorption": {"log10_prefactor_per_second_at_250_C": 17.3, "log10_rate_constant_per_second": {"r²SCAN+rVV10": [9.4, 10.9, 11.9], "rev-vdW-DF2": [10.8, 12.9], "optB88-vdW": [7.7, 9.6, 10.8], "HSE06-D3(BJ)": [11.4, 12.4]}}}, "fastest_reaction_by_r²SCAN+rVV10_at_250_C": {"equation": "O–H* + Ru(tmm)(CO)₃ → O–Ru(CO)₃(tmm·H)*", "doubts": ["Some of these results are doubtful; see the notes after them."], "sort": "addition of the face's O–H to its tmm ligand and its Ru", "lengths_at_its_top_Å": {"O–H, parting": 1.34, "H–C, forming": 1.38, "Ru–O, forming": 3.14}, "bader_charge_of_the_gas's_atoms_at_its_end_e": 0.81, "reaction_energy_eV": {"r²SCAN+rVV10": -1.53, "rev-vdW-DF2": -1.27, "optB88-vdW": -1.55, "HSE06-D3(BJ)": -1.53, "ωB97M-V": -1.63, "spread": "0.36 eV (24%)"}, "vibrations": "calculated", "log10_prefactor_per_second_at_250_C": 12.9, "notes_on_the_results": {"doubts": ["Its reaction energy is that of a lower form of the product, to which no way was calculated."]}}, "other_reactions": [{"equation": "Ru(tmm)(CO)₃ → C₇H₅O₃Ru* + H*, by C–H scission", "r²SCAN+rVV10": {"reaction_energy_eV": -1.22}, "notes_on_the_results": {"doubts": ["No path was found."]}}, {"equation": "Ru(tmm)(CO)₃ → Ru(tmm)(CO)₂* + CO", "doubts": ["Its top is the highest structure on the lowest way through all that DFT's search calculated, and may be no true saddle."], "r²SCAN+rVV10": {"reaction_energy_with_the_by_product_in_the_gas_eV": 0.41}}], "notes_on_the_results": {"doubts": ["D3's coefficients for Mo switch near these structures, by a step of about 0.18 eV for each such atom, so HSE06-D3(BJ)'s values are less sure."]}}, "SiO₂": {"cell": "1.45 nm², 101 atoms before the gas, 1×1 k-points and 540 eV", "whole_molecule": {"held_by": "1 hydrogen bond between its O and the face's H", "shortest_distances_Å": {"its O to the face's H": 2.04}, "bader_charge_of_the_bound_molecule_e": 0.04, "binding_energy_eV": {"r²SCAN+rVV10": -0.86, "rev-vdW-DF2": -0.73, "optB88-vdW": -1.06, "HSE06-D3(BJ)": -0.93, "ωB97M-V": -0.89, "spread": "0.33 eV (38%)"}, "vibrations": "calculated", "desorption": {"log10_prefactor_per_second_at_250_C": 17.6, "log10_rate_constant_per_second": {"r²SCAN+rVV10": [10.5, 11.6], "rev-vdW-DF2": [10.3, 11.7, 12.7], "optB88-vdW": [6.3, 9.9], "HSE06-D3(BJ)": [7.9, 9.8, 11.0], "ωB97M-V": [8.4, 10.2, 11.4]}}}, "fastest_reaction_by_r²SCAN+rVV10_at_250_C": {"equation": "O–H* + Ru(tmm)(CO)₃ → O–Ru(CO)₃(tmm·H)*", "doubts": ["Some of these results are doubtful; see the notes after them."], "sort": "addition of the face's O–H to its tmm ligand and its Ru", "lengths_at_its_top_Å": {"O–H, parting": 1.51, "H–C, forming": 1.3, "Ru–O, forming": 3.41}, "bader_charge_of_the_gas's_atoms_at_its_end_e": 0.73, "reaction_energy_eV": {"r²SCAN+rVV10": -1.23, "rev-vdW-DF2": -1.05, "optB88-vdW": -1.39, "HSE06-D3(BJ)": -1.19, "ωB97M-V": -1.33, "spread": "0.34 eV (28%)"}, "vibrations": "calculated", "notes_on_the_results": {"doubts": ["By r²SCAN+rVV10 at 250 °C its product mostly falls back, so its rate rests on the assumed further step, and would be higher if that is quicker.", "Its reaction energy is that of a lower form of the product, to which no way was calculated."]}}, "other_reactions": [{"equation": "Ru(tmm)(CO)₃ → Ru(tmm)(CO)₂* + CO", "doubts": ["Some of these results are doubtful; see the notes after them."], "r²SCAN+rVV10": {"reaction_energy_with_the_by_product_in_the_gas_eV": 0.93}, "notes_on_the_results": {"doubts": ["Its saddle is very loose, or another motion's."]}}]}}, "inhibitor_on_the_clean_surfaces": {"oxidised Mo": {"cell": "1.46 nm², 105 atoms before the gas, 1×1 k-points and 540 eV", "doubts": ["Some of these results are doubtful; see the notes after them."], "whole_molecule": {"held_by": "1 hydrogen bond between its S and the face's H", "shortest_distances_Å": {"its S to the face's H": 2.07}, "bader_charge_of_the_bound_molecule_e": 0.14, "binding_energy_eV": {"r²SCAN+rVV10": -0.9, "rev-vdW-DF2": -0.82, "optB88-vdW": -1.03, "HSE06-D3(BJ)": -0.83, "spread": "0.21 eV (23%)"}, "vibrations": "calculated", "desorption": {"log10_prefactor_per_second_at_250_C": 17.7, "log10_rate_constant_per_second": {"r²SCAN+rVV10": [8.4, 10.2, 11.4], "rev-vdW-DF2": [9.3, 10.9], "optB88-vdW": [6.8, 8.9, 10.3], "HSE06-D3(BJ)": [9.2, 10.8, 11.9]}}}, "fastest_reaction_by_r²SCAN+rVV10_at_250_C": {"equation": "OH* + BuSH → SBu* + H₂O (one of its paths)", "doubts": ["Some of these results are doubtful; see the notes after them."], "sort": "condensation of its S–H with the face's O–H group", "lengths_at_its_top_Å": {"S–H, parting": 1.71, "H–O, forming": 1.16, "Mo–S, forming": 2.49}, "vibrations": "calculated", "log10_prefactor_per_second_at_250_C": 12.4, "notes_on_the_results": {"doubts": ["Its saddle is DFT's version of a proposed path's top, and wasn't joined to the reactants and the product, so a higher one may lie on the way."]}}, "other_reactions": [{"equation": "BuSH → SBu* + H*, by S–H scission", "no_result": "DFT followed it, but its top, its product or its rate was unsound, so its values are left out. As calculated it wasn't clearly faster than those that are given, though it might be."}, {"equation": "OH* + BuSH → SBu* + H₂O (one of its paths)", "doubts": ["Some of these results are doubtful; see the notes after them."], "notes_on_the_results": {"doubts": ["Its rate has the by-product leave before the product takes its settled form. If the two go together, the reaction may last more readily than its rate says, by up to 1.6 decades in r²SCAN+rVV10 at 250 °C."]}}], "notes_on_the_results": {"doubts": ["D3's coefficients for Mo switch near these structures, by a step of about 0.18 eV for each such atom, so HSE06-D3(BJ)'s values are less sure."]}}, "SiO₂": {"cell": "1.45 nm², 101 atoms before the gas, 1×1 k-points and 540 eV", "whole_molecule": {"held_by": "2 hydrogen bonds between its S and the face's H", "shortest_distances_Å": {"its S to the face's H": 2.17}, "bader_charge_of_the_bound_molecule_e": 0.09, "binding_energy_eV": {"r²SCAN+rVV10": -0.94, "rev-vdW-DF2": -0.9, "optB88-vdW": -1.14, "HSE06-D3(BJ)": -1.03, "ωB97M-V": -0.94, "spread": "0.24 eV (26%)"}, "vibrations": "calculated", "desorption": {"log10_prefactor_per_second_at_250_C": 17.4, "log10_rate_constant_per_second": {"r²SCAN+rVV10": [7.6, 9.5, 10.8], "rev-vdW-DF2": [8.1, 9.9, 11.1], "optB88-vdW": [7.5, 9.1], "HSE06-D3(BJ)": [6.5, 8.6], "ωB97M-V": [7.6, 9.5, 10.8]}}}, "fastest_reaction_by_r²SCAN+rVV10_at_250_C": {"equation": "OH* + BuSH → SBu* + H₂O", "sort": "condensation of its S–H with the face's O–H group", "lengths_at_its_top_Å": {"S–H, parting": 1.68, "Si–O, parting": 1.74, "H–O, forming": 1.16, "Si–S, forming": 2.47}, "desorption_barrier_of_the_by_product_eV": {"r²SCAN+rVV10": 0.2, "rev-vdW-DF2": 0.06, "optB88-vdW": 0.13, "HSE06-D3(BJ)": 0.06, "ωB97M-V": 0.17, "spread": "0.14 eV (70%)"}, "vibrations": "calculated", "log10_prefactor_per_second_at_250_C": 11.9}, "other_reactions": [{"equation": "BuSH → SBu* + H*, by S–H scission, opening one of the face's Si–O bonds", "notes_on_the_results": {"doubts": ["At 250 °C its product mostly falls back.", "A path with a saddle 0.12 eV lower was passed over, for its poorer product or its other stages."]}}]}}, "inhibitor_layers": {"oxidised Mo": {"form": "a layer of C₄H₉S from BuSH, held by S–Mo bonds, in place of some of the face's OH (BuSH + OH* → C₄H₉S* + H₂O)", "doubts": ["Some of these results are doubtful; see the notes after them."], "molecules_in_the_cell": 6, "molecules_per_nm2": 4.1, "height_Å": 4.1, "bonds_to_the_face": {"S–Mo": {"for_each_molecule": 1.3, "mean_Å": 2.45}}, "share_of_the_face_hidden_from_above": 0.89, "widest_opening_from_above_Å": 1.7, "widest_opening_with_one_missing_Å": 2.8, "energy_of_adding_the_first_eV": {"r²SCAN+rVV10": -0.06, "rev-vdW-DF2": -0.07, "optB88-vdW": -0.16, "HSE06-D3(BJ)": -0.28, "spread": "0.22 eV"}, "loss_by_heat": {"equation": "C₄H₉S* → C₄H₈ + SH*", "doubts": ["Some of these results are doubtful; see the notes after them."], "reaction_energy_with_the_by_product_in_the_gas_eV": {"r²SCAN+rVV10": 1.64, "rev-vdW-DF2": 1.57, "optB88-vdW": 1.79, "HSE06-D3(BJ)": 1.76, "spread": "0.22 eV (13%)"}, "vibrations": "calculated", "log10_rate_per_molecule_per_second": {"r²SCAN+rVV10": [-9.5, -5.1, -2.0], "rev-vdW-DF2": [-9.0, -4.7, -1.7], "optB88-vdW": [-9.5, -5.1, -2.1], "HSE06-D3(BJ)": [-10.4, -5.8]}, "notes_on_the_results": {"doubts": ["D3's coefficients for Mo switch near these structures, by a step of about 0.18 eV for each such atom, so HSE06-D3(BJ)'s values are less sure.", "The layer is crowded, in that its weakest molecule gains up to 0.3 eV less than a lone one in r²SCAN+rVV10. Any one molecule's loss can relieve that, so a fast loss may only thin the layer."]}}, "loss_by_H₂": {"equation": "C₄H₉S* + H₂ → BuSH + H*", "doubts": ["Its top is the highest structure on the lowest way through all that DFT's search calculated, and may be no true saddle.", "Where a top has no imaginary vibration, its softest one is taken as the reaction's.", "Some of these results are doubtful; see the notes after them."], "reaction_energy_with_the_by_product_in_the_gas_eV": {"r²SCAN+rVV10": 1.47, "rev-vdW-DF2": 1.44, "optB88-vdW": 1.71, "HSE06-D3(BJ)": 1.89, "spread": "0.45 eV (31%)"}, "vibrations": "calculated", "log10_rate_per_molecule_per_second": {"r²SCAN+rVV10": [-12.3, -9.3, -7.3], "rev-vdW-DF2": [-13.2, -7.8], "optB88-vdW": [-12.9, -9.7, -7.6], "HSE06-D3(BJ)": [-13.4, -7.9]}, "notes_on_the_results": {"doubts": ["An approximate top stands in for its transition state, so its rate is rough.", "Its top has no imaginary vibration among the atoms that were moved, so it's very flat, or needs more of the face to move.", "D3's coefficients for Mo switch near these structures, by a step of about 0.18 eV for each such atom, so HSE06-D3(BJ)'s values are less sure.", "The layer is crowded, in that its weakest molecule gains up to 0.3 eV less than a lone one in r²SCAN+rVV10. Any one molecule's loss can relieve that, so a fast loss may only thin the layer."]}}, "notes_on_the_results": {"doubts": ["By r²SCAN+rVV10 this form wouldn't be taken up in 100 s at 100 Pa and then stay for a second, between 100 and 300 °C, so the layer may not form.", "At 200 °C, with the inhibitor at 100 Pa and what it gives off at 0.1 Pa, this layer's free energy is up to 0.3 eV a cell above that of a layer of 5 molecules, by r²SCAN+rVV10 and a lone molecule's thermal terms. So it would fill only with more of the inhibitor, or less of that gas.", "D3's coefficients for Mo switch near these structures, by a step of about 0.18 eV for each such atom, so HSE06-D3(BJ)'s values are less sure."]}}, "SiO₂": {"form": "a layer of C₄H₉S from BuSH, held by S–Si bonds, in place of some of the face's OH (BuSH + OH* → C₄H₉S* + H₂O)", "molecules_in_the_cell": 5, "molecules_per_nm2": 3.4, "height_Å": 3.5, "bonds_to_the_face": {"S–Si": {"for_each_molecule": 1.0, "mean_Å": 2.11}}, "share_of_the_face_hidden_from_above": 0.94, "widest_opening_from_above_Å": 1.6, "widest_opening_with_one_missing_Å": 2.4, "face's_protons_left_in_the_cell": {"O–H": 1}, "energy_of_adding_the_first_eV": {"r²SCAN+rVV10": 0.24, "rev-vdW-DF2": 0.19, "optB88-vdW": 0.06, "HSE06-D3(BJ)": 0.06, "ωB97M-V": 0.2, "spread": "0.18 eV (75%)"}, "notes_on_the_results": {"doubts": ["By r²SCAN+rVV10 this form wouldn't be taken up in 100 s at 100 Pa and then stay for a second, between 100 and 300 °C, so the layer may not form.", "At 200 °C, with the inhibitor at 100 Pa and what it gives off at 0.1 Pa, this layer's free energy is about 1.7 eV a cell above that of the clean face, by r²SCAN+rVV10 and a lone molecule's thermal terms. So it would fill only with more of the inhibitor, or less of that gas."]}}}, "precursor_on_a_full_layer": {"oxidised Mo": {"note": "These take the layer as given, though r²SCAN+rVV10 doesn't show it to stay at 150 or 250 or 350 °C.", "cell": "1.46 nm², with 177 atoms in the slab and its layer, 1×1 k-points and a cutoff of 540 eV", "doubts": ["Some of these results are doubtful; see the notes after them."], "not_searched": ["The layer leaves no site for addition of the face's O–H to its tmm ligand and its Ru.", "The clean face's reaction Ru(tmm)(CO)₃ → C₇H₅O₃Ru* + H*, by C–H scission wasn't searched here."], "whole_molecule": {"held_by": "no bond or hydrogen bond, going by distances", "shortest_distances_Å": {"its H to the face's O": 2.52}, "height_of_its_Ru_above_the_undisturbed_layer's_highest_heavy_atom_Å": -0.2, "bader_charge_of_the_bound_molecule_e": -0.01, "binding_energy_eV": {"r²SCAN+rVV10": -0.75, "rev-vdW-DF2": -0.65, "optB88-vdW": -0.98, "HSE06-D3(BJ)": -0.75, "spread": "0.33 eV (44%)"}, "vibrations": "estimated", "desorption": {"log10_prefactor_per_second_at_250_C": 17.6, "log10_rate_constant_per_second": {"r²SCAN+rVV10": [11.4, 12.4], "rev-vdW-DF2": [11.1, 12.4, "at once"], "optB88-vdW": [7.2, 9.2, 10.5], "HSE06-D3(BJ)": [9.9, 11.4, 12.4]}}}, "other_reactions": [{"equation": "Ru(tmm)(CO)₃ → Ru(tmm)(CO)₂* + CO", "doubts": ["Some of these results are doubtful; see the notes after them."], "r²SCAN+rVV10": {"reaction_energy_with_the_by_product_in_the_gas_eV": 1.33}, "notes_on_the_results": {"doubts": ["Its saddle wasn't followed down to the reactants and the products.", "Other bonds changed too, or an inhibitor was pushed up, and the energies include that."]}}], "notes_on_the_results": {"doubts": ["D3's coefficients for Mo switch near these structures, by a step of about 0.18 eV for each such atom, so HSE06-D3(BJ)'s values are less sure."]}}, "SiO₂": "It wasn't calculated, since this layer isn't shown to stay at any of these temperatures, by any of the methods."}, "precursor_on_a_layer_with_one_molecule_missing": {"oxidised Mo": {"note": "These take the layer as given, though r²SCAN+rVV10 doesn't show it to stay at 150 or 250 or 350 °C.", "cell": "1.46 nm², with 165 atoms in the slab and its layer, 1×1 k-points and a cutoff of 540 eV", "doubts": ["Some of these results are doubtful; see the notes after them."], "not_searched": ["The clean face's reaction Ru(tmm)(CO)₃ → C₇H₅O₃Ru* + H*, by C–H scission wasn't searched here."], "whole_molecule": {"held_by": "no bond or hydrogen bond, going by distances", "shortest_distances_Å": {"its H to an inhibitor's S": 2.81}, "height_of_its_Ru_above_the_undisturbed_layer's_highest_heavy_atom_Å": -1.0, "bader_charge_of_the_bound_molecule_e": -0.01, "binding_energy_eV": {"r²SCAN+rVV10": -0.77, "rev-vdW-DF2": -0.7, "optB88-vdW": -1.06, "HSE06-D3(BJ)": -0.71, "spread": "0.36 eV (47%)"}, "vibrations": "estimated", "desorption": {"log10_prefactor_per_second_at_250_C": 17.6, "log10_rate_constant_per_second": {"r²SCAN+rVV10": [9.7, 11.2, 12.2], "rev-vdW-DF2": [10.6, 11.9, 12.8], "optB88-vdW": [6.3, 8.4, 9.9], "HSE06-D3(BJ)": [10.4, 11.8, 12.7], "spread": [4.3, 3.5, 2.9]}}}, "notes_on_the_results": {"doubts": ["D3's coefficients for Mo switch near these structures, by a step of about 0.18 eV for each such atom, so HSE06-D3(BJ)'s values are less sure."]}}, "SiO₂": "It wasn't calculated, since this layer isn't shown to stay at any of these temperatures, by any of the methods."}, "comparison": {"about": "These are calculated steps on ideal slabs, and no forecast of whether or where a film grows, even where the methods agree. A rule that we built on such steps called 22 of 50 published cases of selective deposition rightly (44%), where always saying “no selectivity” gets 25. What follows comes from the same states as the rates above. The precursor's uptake is how often an empty site gains it for at least a second. Where the bound molecule stays that long, every collision is assumed to count, less any that a calculated saddle before that state turns back. Otherwise it's the collisions times the chance of its likeliest reaction that leaves its central atom there. It has a range where a product can fall back or carry that atom off, or where the whole molecule, if it ignored its neighbours, would fill most sites but leaves within a second, as the further step that uses that state up takes a second or no time. Where r²SCAN+rVV10 has a by-product leave within that second, its calculated exit is the further step, and gives no range. By our own criterion the inhibitor stays where a lone molecule takes the layer's form within 100 s at 100 Pa, and then can't return to the gas within a second. A form that loses an H to a metal, or an acidic one to a bare metallic nitride's N or a metal's adsorbed O (whose hop to the metal is assumed), stays instead unless it's over 0.2 eV uphill in free energy, with that H adsorbed or gone as H₂ at 0.1 Pa, and always where we lack the H's energy. The layer is then taken to be complete, unless heat removes one of its molecules, or takes one over the top of a scission on a metal (other than a β hydrogen's), within a second, which may only thin it, and the precursor then has no rate. Nor has it where a form that wouldn't last crosses such a top, or loses one of two fragments other than H, sooner than it returns to the gas. Otherwise, where no form stays the surface is taken to be clean, though a few molecules may still break there, and where only another form does, whose layer wasn't calculated, the precursor has no rate. A layer is full by our own cut-off on what a further molecule gains, and a missing molecule's site is as it was before the inhibitor came. Further bonds, cross-links and reactions of a molecule's leftover ligands are left out, and only a few sorts of loss were searched. A form that has given off a by-product is assumed not to return, though on a hydroxylated oxide it might, by taking a neighbouring OH's proton.", "the_inhibitor's_fate": {"oxidised Mo": {"r²SCAN+rVV10": ["reacts too slowly to stay", "reacts too slowly to stay", "reacts too slowly to stay"], "rev-vdW-DF2": ["reacts too slowly to stay", "reacts too slowly to stay", "stays"], "optB88-vdW": ["stays", "stays", "stays"]}, "SiO₂": {"r²SCAN+rVV10": ["reacts too slowly to stay", "reacts too slowly to stay", "reacts too slowly to stay"], "rev-vdW-DF2": ["reacts too slowly to stay", "reacts too slowly to stay", "reacts too slowly to stay"], "optB88-vdW": ["reacts too slowly to stay", "reacts too slowly to stay", "reacts too slowly to stay"], "HSE06-D3(BJ)": ["reacts too slowly to stay", "reacts too slowly to stay", "reacts too slowly to stay"], "ωB97M-V": ["reacts too slowly to stay", "reacts too slowly to stay", "reacts too slowly to stay"]}}, "log10_of_the_precursor's_uptake_on_oxidised Mo_over_that_on_SiO₂": {"without the inhibitor": {"r²SCAN+rVV10": [2.4, 2.9, "0.5 to 4.7"], "rev-vdW-DF2": [1.7, "0.9 to 2.7", "-1.0 to 5.1"], "optB88-vdW": [-0.1, "0.0 to 1.7", "-1.5 to 3.8"], "HSE06-D3(BJ)": ["2.1 to 3.6", "0.1 to 5.5"]}}, "at_250_C": {"without the inhibitor": "By r²SCAN+rVV10, on oxidised Mo the precursor is taken up by reacting (O–H* + Ru(tmm)(CO)₃ → O–Ru(CO)₃(tmm·H)*), at about 10^-1 s⁻¹. On oxidised Mo a reaction whose path wasn't found could be faster. On SiO₂ the precursor is taken up by reacting (O–H* + Ru(tmm)(CO)₃ → O–Ru(CO)₃(tmm·H)*), at about 10^-4 s⁻¹. Its calculated uptake is at least tenfold faster on oxidised Mo by r²SCAN+rVV10 and HSE06-D3(BJ), but left undecided between the two by rev-vdW-DF2 and optB88-vdW."}}}